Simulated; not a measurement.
{"formula": "Zr2InC", "space_group": "P6_3/mmc", "property": "vacancy", "of": {"defect": "In vacancy", "charge": 0}, "method": {"name": "r²SCAN supercell, relaxed in a fixed cell", "program": "dft", "known_error": "In 25 pure metals the vacancy's energy was 0.3 eV from the measured one on average and up to 1.1 eV off; no alloy or metallic compound was checked, and of magnetic compounds only two oxides, whose O vacancies were 0.3 and 0.9 eV too high."}, "notes": ["It is in a supercell of 72 atoms that repeats every 10.1 Å.", "In the compound the chemical potential of In is at most its element's, and wherever it is lower, the vacancy costs less by as much."], "values": {"formation_energy_with_its_atom_put_in_its_element_eV": 2.81, "the_same_with_no_atom_moved_eV": 2.89, "element_as": "tetragonal In (space group I4/mmm)", "change_of_net_moment_muB": 0.0}, "structure": {"cell": {"a": 3.363, "c": 15.029}, "sites": [["Zr", "4f", "1/3", "2/3", 0.5824], ["In", "2c", "1/3", "2/3", 0.25], ["C", "2a", 0, 0, 0]], "relaxed_in": "r²SCAN", "starting_structure": "a calculated one from the Materials Project"}, "ground_state": {"method": "r²SCAN", "program": "dft", "energy_above_hull_meV_per_atom": 0, "magnetic_order": "none"}, "notes_on_the_results": {"notes": ["Relaxing moves the nearest atoms: 6 Zr by 0.02 Å outwards; 6 In by 0.03 Å inwards.", "A learned potential (PET-OMat) gave DFT its first guess, and found no other low minimum by pushing the atoms around this vacancy."]}, "run_times": {"this_property": ["The learned potential PET-OMat, relaxations of a supercell with a vacancy (71 atoms, 1 defect position): 1.9 min on 16 vCPUs (AMD EPYC).", "r²SCAN relaxation in a fixed cell, 2 runs (18 k-points, 4 steps): 33 s (71 atoms) and 33 s (72 atoms) on 16 vCPUs (AMD EPYC).", "r²SCAN single point, 4 runs (71 atoms): from 23 s (18 k-points) to 82 s (18 k-points, spin-polarised) on 16 vCPUs (AMD EPYC), summing to 4.3 min.", "r²SCAN single point, 2 runs (8 atoms): 7 s (162 k-points) and 13 s (1,296 k-points) on 4 vCPUs (AMD EPYC).", "Together these used 2.0 vCPU-hours.", "Its runs, timed or not, include those on the perfect crystal, but not any shared ones behind its element's energy."]}}